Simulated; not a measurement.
{"formula": "MgV2Pd9", "space_group": "P4/mmm", "property": "altermagnetism and spin splitting", "method": {"name": "r²SCAN", "program": "dft", "known_error": "Its classing of a given order agreed with a second analysis for all 137 antiferromagnets in our tests, so it is as sure as the calculated order and structure."}, "notes": ["The remaining notes are on the crystal's structure and ground state.", "r²SCAN can give a metal moments that are too large, or that the real one lacks, and can choose the wrong order."], "structure": {"cell": {"a": 3.876, "c": 11.778}, "sites": [["Mg", "1a", 0, 0, 0], ["V", "2g", 0, 0, 0.3294], ["Pd", "1c", 0.5, 0.5, 0], ["Pd", "2e", 0, 0.5, 0.5], ["Pd", "2h", 0.5, 0.5, 0.337], ["Pd", "4i", 0, 0.5, 0.1739]], "relaxed_in": "r²SCAN", "starting_structure": "a calculated one from the Alexandria database"}, "values": {"is_altermagnet": false, "largest_spin_moment_within_a_sphere_μB": 1.64}, "ground_state": {"method": "r²SCAN", "program": "dft", "energy_above_hull_meV_per_atom": 2, "magnetic_order": "antiferromagnetic"}, "notes_on_the_results": {"notes": ["In the calculated order, spins are opposed in all of the V–V pairs at 3.88 Å and in all at 4.02 Å. The real crystal's pattern can be another.", "It isn't an altermagnet, since a translation takes one spin's atoms to the other's, which makes the two spins' bands the same at every k-point. None of the orders that were searched is one."]}}